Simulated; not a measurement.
{"formula": "KHg2AuCl8", "space_group": "P-1", "property": "Mössbauer parameters", "of": {"nucleus": "197Au"}, "method": {"name": "r²SCAN+rVV10", "program": "dft", "known_error": "Those of linear gold(I) were 11 to 38% too small, and those of square-planar gold(III) up to 1.9 mm/s off, most of all where the measured one is near zero."}, "notes": ["Spin–orbit coupling is left out, which can move the gradients at and beside Hg and Au. In our tests it moved some heavy elements' by next to nothing, and Bi's in Bi₂Se₃ by over half.", "The remaining notes are on the crystal's structure and ground state.", "In our tests on compounds of Rh, Ir, Pd, Pt or Au with oxygen or a halogen, the gap in r²SCAN+rVV10 was typically 30 to 50% narrower than HSE06's, which may itself be too wide."], "caution": "The crystal's structure or ground state is in some doubt; see the notes after the results.", "values": {"sites": {"Au": {"isomer_shift_mm_per_s": null, "quadrupole_splitting_mm_per_s": -0.67, "Vzz_1e21_V_per_m2": -5.85, "asymmetry": 0.72, "Vzz_axis": "at 86° to its shortest bond (to Cl)"}}}, "structure": {"cell": {"a": 6.252, "b": 7.26, "c": 8.257, "alpha": 82.93, "beta": 64.4, "gamma": 86.62}, "sites": [["K", "1a", 0, 0, 0], ["Hg", "2i", 0.4729, 0.5118, 0.2703], ["Au", "1b", 0, 0, 0.5], ["Cl", "2i", 0.2305, 0.8595, 0.6354], ["Cl", "2i", 0.2938, 0.9218, 0.2288], ["Cl", "2i", 0.214, 0.3815, 0.5537], ["Cl", "2i", 0.2471, 0.3839, 1.0166]], "relaxed_in": "r²SCAN+rVV10", "starting_structure": "a calculated one from the Alexandria database"}, "ground_state": {"method": "r²SCAN+rVV10", "program": "dft", "energy_above_hull_meV_per_atom": 48, "magnetic_order": "none"}, "notes_on_the_results": {"notes": ["The parameters are for atoms at rest. Velocities are for the γ ray of 77.3 keV. The splitting has the sign of eQVzz, for the ground level's tabulated quadrupole moment Q of +547 mb (Stone, IAEA, INDC(NDS)-0833, 2021).", "At Au the isomer shift comes out as +0.18 mm/s.", "By Löwdin's projections in the DFT code, Au's d orbitals hold 9.23 electrons, and dxy + dx²−y² − (dxz + dyz)/2 − dz² is −0.61, with z along the axis of Vzz. These counts move charge from anions to cations, so they compare only between sites with like neighbours, and to about 0.03 electron. A positive imbalance makes Vzz more positive, but uneven p orbitals, which aren't counted, often outweigh it.", "The isomer shift is against a source in Pt, from the density at the nucleus by a straight line that is fitted to the measured shifts of 12 sites. It misses those by nearly a fifth of their range, so the shift isn't given as a value.", "The remaining notes are on the crystal's structure and ground state.", "The crystal's relaxation moved far from the starting structure."]}, "run_times": {"this_property": ["r²SCAN+rVV10 single point with electric field gradients (12 atoms, 120 k-points): 67 s on 4 vCPUs (Intel Xeon).", "r²SCAN+rVV10 single point (12 atoms, 120 k-points): 16 s on 16 vCPUs (Intel Xeon).", "Together these used 8.7 vCPU-minutes."]}}